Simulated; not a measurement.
{"formula": "LaTa7O19", "space_group": "P-6c2", "property": "core-level binding energy in X-ray photoemission", "of": {"line": "O 1s"}, "method": {"name": "HSE06 without the valence electrons' spin–orbit coupling, with a core electron taken out of one atom in a supercell of 162 atoms, and the valence electrons relaxed (ΔSCF)", "program": "dft", "known_error": "In our tests without moments, this calculation in HSE06 missed 25 measured lines of B to Ti by 0.45 eV on average, mostly on the low side."}, "notes": ["The hole leaves the supercell charged. The DFT code adds 0.26 eV for its periodic images, with the electrons' permittivity of 5.0 to 5.3 that it gives in r²SCAN.", "Counted from the valence band's top, an energy tells as much of that top as of the atom's charge, and a spectrum that is counted from the Fermi level would lie higher.", "The sites of O are numbered as the structure lists them, and a value without a site is the mean over its atoms.", "The energies are the calculation's own, with no measured line to set their scale. In the supercell, the DFT code's search for a lower state of the electrons was off. Satellites, vibrations and surfaces are left out.", "The remaining notes are on the crystal's structure and ground state.", "In a wide-gap oxide of Ti, V, Nb, Ta, Mo or W, the gap in r²SCAN is typically 0 to 15% below the measured edge of absorption, by our tests.", "With spin–orbit coupling a gap in r²SCAN is usually too narrow, so it needn't be nearer the real one than the gap without."], "caution": "The crystal's structure or ground state is in some doubt; see the notes after the results.", "values": {"binding_energy_from_the_valence_band_top_eV": 526.54, "binding_energy_from_the_valence_band_top_by_site_eV": {"O1": 527.05, "O2": 526.67, "O3": 526.42, "O4": 526.52, "O5": 526.4}, "counted_from": "the valence band's top"}, "structure": {"cell": {"a": 6.243, "c": 20.029}, "sites": [["La", "2a", 0, 0, 0], ["Ta", "2c", "1/3", "2/3", 0], ["Ta", "12l", 0.0265, 0.3351, 0.1563], ["O", "4g", 0, 0, 0.1327], ["O", "4h", "1/3", "2/3", 0.1681], ["O", "6k", 0.0425, 0.2905, 0.25], ["O", "12l", 0.0977, 0.3888, 0.0575], ["O", "12l", 0.4206, 0.0877, 0.6538]], "relaxed_in": "r²SCAN", "starting_structure": "a calculated one from the Materials Project"}, "ground_state": {"method": "r²SCAN", "program": "dft", "energy_above_hull_meV_per_atom": 0, "magnetic_order": "none"}, "notes_on_the_results": {"notes": ["The same calculation in plain r²SCAN gives a mean of 527.91 eV. Part of that difference is the core's own, and alike in all of the element's crystals.", "The remaining notes are on the crystal's structure and ground state.", "The ground state's band edges weren't searched for again with spin–orbit coupling, so its gap with that may be too wide."]}, "run_times": {"this_property": ["HSE06 single point (54 atoms, 12 k-points): 73 s on 16 vCPUs (AMD EPYC).", "r²SCAN DFPT permittivity and Born charges with their ground state (54 atoms, 32 k-points, further k-points of its own for the field's response): 53 s on 16 vCPUs (AMD EPYC).", "pydefect, image-charge correction: 2 s on 4 vCPUs (AMD EPYC).", "HSE06 ΔSCF core-level binding energy from a ground state and a spin-polarised core-hole run, 5 runs (162 atoms, 4 k-points): 48 min to 2.4 h each on 32 vCPUs (Intel Xeon), summing to 8.7 h.", "r²SCAN single point (54 atoms, 12 k-points): 13 s on 4 vCPUs (AMD EPYC).", "r²SCAN ΔSCF core-level binding energy from a ground state and a spin-polarised core-hole run, 5 runs (162 atoms, 4 k-points): 2.9 to 5.5 min each on 16 vCPUs (AMD EPYC), summing to 22 min.", "Together these used 286 vCPU-hours."]}}